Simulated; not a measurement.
{"formula": "Ba4PbSbO8", "space_group": "Cmmm", "property": "relaxed structure and formation energy", "method": {"name": "r²SCAN", "program": "dft", "known_error": "On oxides and halides in our tests, it missed measured formation enthalpies by 0.07 eV per atom and volumes by 1% on average. Its competing phases and elements may have used any of our builds. Put on one zero, their energies agreed within 0.13 meV per atom in nine of ten, but about one magnetic run in fifty ended in another state."}, "notes": ["A learned potential took the relaxation's first steps, and DFT finished it. No distortion of lower symmetry was looked for, except any that an order of spins or orbitals brings, so the crystal may be unstable against one.", "The values with spin–orbit coupling rest on a further run, with no atom moved. All the others leave it out. In our tests on four compounds of Pb, formation energies lay 0.12 eV per atom below measured enthalpies on average without the coupling, and 0.03 below with it.", "The hull is built from a list of measured and predicted phases of these elements, in the same method. Most of those were relaxed by a learned potential and then loosely by DFT, which in a few left the potential's cell as it was.", "Without spin–orbit coupling, which lowers free atoms of Tl, Pb, Bi and Po, the cohesive energy is too high.", "The states at the Fermi level are averaged over about 0.1 eV.", "A label such as Ba1 counts that element's sites, in the structure's order.", "The formation energy is relative to bcc Ba, fcc Pb, rhombohedral Sb and O₂ molecules.", "Our list of phases has no other structure of this formula, so none was compared."], "caution": "Some of these results are doubtful; see the notes after them.", "values": {"formation_energy_eV_per_atom": -2.368, "energy_above_hull_meV_per_atom": 24, "cohesive_energy_eV_per_atom": 4.96, "band_gap_eV": 0.0, "states_at_fermi_level_per_eV_per_atom": 0.19, "unenhanced_sommerfeld_coefficient_mJ_per_K2_per_mol_of_atoms": 0.45, "density_g_per_cm3": 6.81, "volume_Å3_per_atom": 17.52, "magnetic_order": "none", "formation_energy_with_spin_orbit_eV_per_atom": -2.345, "band_gap_with_spin_orbit_eV": 0.0, "states_at_fermi_level_with_spin_orbit_per_eV_per_atom": 0.19, "dimensions_of_bonding": 3, "is_polar": false, "nearest_neighbours_Å": {"Sb–O": 1.99, "Pb–O": 2.27, "Ba–O": 2.49}, "neighbours": {"Ba1": "9 O (1 at 2.49, 4 at 2.90 and 4 at 3.04 Å)", "Ba2": "9 O at 2.68 to 3.05 Å", "Pb": "6 O (2 at 2.27 and 4 at 2.29 Å) [PbO₆ octahedron]", "Sb": "6 O (4 at 1.99 and 2 at 2.05 Å) [SbO₆ octahedron]", "O1": "1 Pb at 2.27 Å and 5 Ba (1 at 2.49, 2 at 3.04 and 2 at 3.05 Å)", "O2": "1 Sb at 2.05 Å and 5 Ba (1 at 2.68, 2 at 3.02 and 2 at 3.04 Å)", "O3": "1 Sb at 1.99 Å, 1 Pb at 2.29 Å (Sb–O–Pb 179°) and 4 Ba (2 at 2.89 and 2 at 2.90 Å)"}, "shortest_distances_of_other_pairs_Å": {"Ba–Pb": 3.58, "Ba–Sb": 3.6, "Ba–Ba": 3.85}, "lowest_mixture_of_other_formulas": [{"formula": "Ba5Sb2O10", "space_group": "Cmc2_1", "share_of_atoms": 0.607, "formation_energy_eV_per_atom": -2.533, "structure_is_by_analogy": true}, {"formula": "Ba2PbO4", "space_group": "I4/mmm", "share_of_atoms": 0.25, "formation_energy_eV_per_atom": -2.217, "structure_is_from": "the Materials Project"}, {"formula": "BaPbO2", "space_group": "P2_1/c", "share_of_atoms": 0.143, "formation_energy_eV_per_atom": -2.096, "structure_is_from": "our own calculations"}], "energy_above_that_mixture_meV_per_atom": 24}, "structure": {"cell": {"a": 6.034, "b": 13.383, "c": 6.076}, "sites": [["Ba", "4i", 0, 0.356, 0], ["Ba", "4j", 0, 0.147, 0.5], ["Pb", "2a", 0, 0, 0], ["Sb", "2c", 0.5, 0, 0.5], ["O", "4i", 0, 0.1697, 0], ["O", "4j", 0, 0.347, 0.5], ["O", "8o", 0.2651, 0, 0.2707]], "relaxed_in": "r²SCAN", "before_relaxation": {"source": "a guess, made by putting other elements into another crystal's structure, and relaxing or resizing it with learned potentials", "space_group": "Cmmm", "cell": {"a": 6.055, "b": 13.296, "c": 6.082}, "sites": [["Ba", "4i", 0, 0.3563, 0], ["Ba", "4j", 0, 0.1466, 0.5], ["Pb", "2a", 0, 0, 0], ["Sb", "2c", 0.5, 0, 0.5], ["O", "4i", 0, 0.1687, 0], ["O", "4j", 0, 0.3469, 0.5], ["O", "8o", 0.2655, 0, 0.2698]]}}, "notes_on_the_results": {"notes": ["Through its 9 O, Ba1 shares faces with 5 Ba, 2 Pb and 2 Sb, edges with 4 Ba, and corners with 8 Ba and 1 Pb. Through its 9 O, Ba2 shares faces with 5 Ba, 2 Pb and 2 Sb, edges with 4 Ba, and corners with 8 Ba and 1 Sb. Through its 6 O, Pb shares faces with 8 Ba, and corners with 2 Ba and 4 Sb. Through its 6 O, Sb shares faces with 8 Ba, and corners with 2 Ba and 4 Pb.", "The relaxed crystal is itself among the listed phases, one built by analogy with a form of Ba₄InSbO₈.", "No moments survive from a start with parallel spins.", "Its Fermi level lies about 0.8 eV above a gap of about 1.5 eV, with 1 electron between them for every 14 atoms, and about 0.7 eV below a gap of about 1.3 eV, with 1 hole between them for every 14 atoms.", "By the formula's charges, its Sb has a partly filled s shell, so in the real crystal those ions may split into two valences and open a gap. In our tests BaBiO₃, SrBiO₃ and BiO₂ were metals with one Bi site, but had gaps in lower forms with two."]}, "run_times": {"relaxation_and_ground_state": ["The learned potential PET-MAD, first guess at the structure, which DFT may not use (14 atoms): 8 s on 4 vCPUs (AMD EPYC).", "r²SCAN single point, 3 runs (14 atoms): from 16 s (96 k-points, light settings) to 25 s (36 k-points, spin-polarised) on 4 vCPUs (Intel Xeon), summing to 60 s.", "r²SCAN single point (14 atoms, 420 k-points): 14 s on 16 vCPUs (Intel Xeon).", "r²SCAN relaxation (14 atoms, 144 k-points, 5 steps): 12 s on 16 vCPUs (Intel Xeon).", "r²SCAN single point with band energies (14 atoms, 200 k-points, bands at 166 k-points): 39 s on 16 vCPUs (Intel Xeon).", "r²SCAN single point with density of states (14 atoms, 90 k-points, 720-point k-mesh for the density of states): 18 s on 16 vCPUs (Intel Xeon).", "r²SCAN+SOC single point with density of states (14 atoms, 90 k-points, 720-point k-mesh for the density of states): 46 s on 16 vCPUs (Intel Xeon).", "Together these used 39 vCPU-minutes."]}}